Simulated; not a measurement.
{"formula": "Ba3CaPt", "space_group": "P4_1", "property": "relaxed structure and formation energy", "method": {"name": "r²SCAN", "program": "our DFT code", "known_error": "On alloys and other crystals with few anions or none in our tests, it missed measured formation enthalpies by 0.05 eV per atom and volumes by 1.5% on average. Its competing phases and elements may have used any of our builds. Put on one zero, their energies agreed within 0.13 meV per atom in nine of ten, but about one magnetic run in fifty ended in another state."}, "notes": ["A learned potential took the relaxation's first steps, and DFT finished it. No distortion of lower symmetry was looked for, except any that an order of spins or orbitals brings, so the crystal may be unstable against one.", "The values with spin–orbit coupling rest on a further run, with no atom moved. All the others leave it out. In our tests on six compounds, our DFT code and VASP differed by 0.01 eV per atom on average in the coupling's effect on the formation energy.", "The hull is built from a list of measured and predicted phases of these elements, in the same method. Most of those were relaxed by a learned potential and then loosely by DFT, which in a few left the potential's cell as it was.", "In our tests the cohesive energies of 22 transition metals missed by 0.4 eV per atom on average, and a compound carries its elements' errors in proportion.", "The states at the Fermi level are averaged over about 0.1 eV.", "A label such as Ba1 counts that element's sites, in the structure's order.", "The formation energy is relative to bcc Ba, fcc Ca and fcc Pt.", "Our list of phases has no other structure of this formula, so none was compared."], "values": {"formation_energy_eV_per_atom": -0.423, "energy_above_hull_meV_per_atom": 61, "cohesive_energy_eV_per_atom": 3.2, "band_gap_eV": 0.0, "states_at_fermi_level_per_eV_per_atom": 0.77, "unenhanced_sommerfeld_coefficient_mJ_per_K2_per_mol_of_atoms": 1.81, "density_g_per_cm3": 4.2, "volume_Å3_per_atom": 51.21, "magnetic_order": "none", "formation_energy_with_spin_orbit_eV_per_atom": -0.397, "band_gap_with_spin_orbit_eV": 0.0, "states_at_fermi_level_with_spin_orbit_per_eV_per_atom": 0.8, "dimensions_of_bonding": 3, "is_polar": true, "nearest_neighbours_Å": {"Ca–Pt": 2.84, "Ba–Pt": 3.04}, "neighbours": {"Ba1": "1 Pt at 3.04 Å", "Ba2": "2 Pt at 3.11 and 3.12 Å (152° apart)", "Ba3": "2 Pt at 3.10 and 3.18 Å (148° apart)", "Ca": "1 Pt at 2.84 Å", "Pt": "1 Ca at 2.84 Å and 5 Ba at 3.04 to 3.18 Å"}, "energy_above_that_mixture_meV_per_atom": 61}, "structure": {"cell": {"a": 8.419, "c": 14.452}, "sites": [["Ba", "4a", 0.0289, 0.3147, 0.0007], ["Ba", "4a", 0.0838, 0.1895, 0.475], ["Ba", "4a", 0.3281, 0.4221, 0.25], ["Ca", "4a", 0.1639, 0.4666, 0.7248], ["Pt", "4a", 0.1071, 0.6071, 0.116]], "relaxed_in": "r²SCAN", "before_relaxation": {"source": "a calculated one from the Alexandria database", "space_group": "P4_1", "cell": {"a": 8.43, "c": 14.424}, "sites": [["Ba", "4a", 0.0255, 0.3079, 0], ["Ba", "4a", 0.0823, 0.1915, 0.474], ["Ba", "4a", 0.333, 0.4224, 0.2519], ["Ca", "4a", 0.1628, 0.4702, 0.7275], ["Pt", "4a", 0.1052, 0.6025, 0.1174]]}}, "notes_on_the_results": {"notes": ["No moments survive from a start with parallel spins."]}, "run_times": {"relaxation_and_ground_state": ["The learned potential PET-MAD, first guess at the structure, which DFT may not use (20 atoms): 10 s on 4 vCPUs (AMD EPYC).", "Our DFT code, r²SCAN single point, 2 runs (20 atoms): 65 s (36 k-points, light settings) and 2.3 min (8 k-points, spin-polarised) on 4 vCPUs (Intel Xeon).", "Our DFT code, r²SCAN single point (20 atoms, 36 k-points, spin-polarised, light settings): 99 s on 16 vCPUs (Intel Xeon).", "Our DFT code, r²SCAN relaxation, 2 runs (20 atoms): 31 s (75 k-points, 5 steps) and 57 s (100 k-points, 2 steps) on 16 vCPUs.", "Our DFT code, r²SCAN single point with band energies (20 atoms, 75 k-points, bands at 50 k-points): 86 s on 16 vCPUs (Intel Xeon).", "Our DFT code, r²SCAN single point with density of states (20 atoms, 18 k-points, 144-point k-mesh for the density of states): 23 s on 16 vCPUs (AMD EPYC).", "Our DFT code, r²SCAN+SOC single point with density of states (20 atoms, 18 k-points, 144-point k-mesh for the density of states): 4.6 min on 16 vCPUs (AMD EPYC).", "Together these used 2.8 vCPU-hours."]}}